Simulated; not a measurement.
{"material": "amorphous Ta₆₀Al₂₄Ge₁₆ oxide", "nominal_atomic_percent": {"Al": 7.55, "Ge": 5.03, "O": 68.55, "Ta": 18.87}, "how_its_cells_were_made": "The learned potential PET-MAD-S 1.6 cooled 6 melts of about 99 atoms (starting temperature 3900 to 4400 K) at 85 to 97 K/ps, with its pressure corrected to DFT's, to 45% of their starting temperature, and then to 300 K in a few ps. VASP, in r²SCAN+rVV10 without spin, then relaxed each glass's atoms and volume at 0 K. Springs kept the hot anions from pairing. So fast a quench leaves more disorder than a real glass has, and the composition may really crystallise or unmix.", "cell": "Number 2 of 6. One cell's values scatter about the glass's.", "atoms_in_the_cell": {"Al": 8, "Ge": 5, "O": 67, "Ta": 18}, "structure": {"method": "A learned potential's quench, last relaxed in r²SCAN+rVV10 by our DFT code.", "cubic_cell_side_angstrom": 10.944, "positions_angstrom": {"Al": [[9.88, 9.49, 5.66], [7.85, 3.56, 1.76], [2.96, 9.65, 3.02], [4.66, 3.94, 0.97], [0.69, 7.51, 3.96], [1.85, 5.36, 9.14], [0.45, 10.58, 3.33], [5.42, 5.36, 5.22]], "Ge": [[1.12, 0.05, 6.68], [4.34, 4.6, 7.99], [5.83, 2.71, 3.75], [8.5, 7.27, 8.29], [8.63, 8.46, 0.38]], "O": [[2.94, 7.97, 10.52], [4.95, 7.17, 5.79], [5.45, 3.75, 10.32], [1.21, 8.98, 3.13], [1.07, 1.65, 0.41], [4.54, 5.84, 0.92], [1.0, 2.86, 3.13], [2.24, 9.61, 7.02], [10.67, 9.83, 7.27], [10.42, 6.41, 3.29], [3.63, 5.8, 9.06], [8.38, 5.57, 8.6], [10.91, 4.37, 1.44], [6.09, 4.26, 7.96], [3.85, 8.09, 2.39], [2.16, 1.24, 5.8], [0.25, 8.15, 5.53], [2.05, 0.37, 3.07], [0.29, 4.65, 5.13], [1.6, 4.73, 7.54], [0.86, 9.79, 0.67], [4.33, 1.8, 3.7], [2.09, 6.41, 4.13], [8.64, 8.51, 4.81], [2.36, 7.18, 6.75], [7.24, 1.66, 3.56], [7.53, 2.53, 9.38], [10.05, 7.31, 7.54], [8.34, 8.32, 9.64], [7.93, 4.68, 0.44], [0.13, 10.79, 5.08], [2.72, 3.73, 4.87], [5.76, 9.54, 5.98], [3.94, 2.9, 8.17], [9.74, 0.03, 2.91], [1.21, 0.81, 8.3], [5.94, 3.66, 5.12], [7.12, 6.01, 5.45], [7.55, 10.71, 8.94], [6.06, 3.53, 2.14], [6.16, 6.43, 9.77], [3.47, 9.37, 4.69], [4.37, 10.38, 2.04], [5.17, 0.83, 9.53], [10.13, 7.64, 0.6], [2.95, 10.92, 10.47], [6.52, 0.65, 0.72], [0.94, 6.82, 9.32], [1.8, 4.18, 10.38], [1.68, 6.76, 1.45], [6.19, 1.18, 7.01], [4.56, 8.56, 8.25], [8.5, 10.68, 6.14], [4.57, 5.57, 3.68], [5.37, 8.94, 0.06], [8.58, 10.22, 0.65], [6.13, 7.72, 3.56], [8.77, 4.0, 3.19], [10.01, 0.73, 9.95], [4.02, 5.07, 6.37], [3.94, 2.2, 0.85], [7.43, 8.25, 7.26], [6.85, 10.04, 2.89], [3.03, 4.17, 1.94], [8.52, 2.01, 1.12], [7.33, 7.84, 1.33], [0.88, 9.21, 9.31]], "Ta": [[3.39, 6.19, 2.4], [8.03, 0.45, 2.34], [1.02, 7.96, 0.11], [1.06, 0.15, 10.08], [8.23, 0.9, 10.29], [10.51, 4.58, 3.33], [4.61, 7.64, 9.85], [2.5, 2.01, 4.16], [2.01, 5.21, 5.78], [1.48, 3.35, 1.06], [4.53, 0.52, 0.42], [0.79, 8.15, 7.61], [3.88, 8.6, 6.3], [6.97, 7.81, 5.24], [5.78, 8.75, 2.04], [7.05, 10.4, 7.13], [5.7, 2.23, 8.49], [7.06, 4.8, 9.76]]}}, "density": {"method": "The volume that VASP's r²SCAN+rVV10 gave after the learned potential's quench.", "known_error": "It was 4% from the measured density (root mean square) in 45 oxide glasses and dense films.", "g_per_cm3": 6.22}, "thermal_conductivity": {"method": "Calculated by the harmonic theory of Allen and Feldman, in r²SCAN+rVV10 without spin, by our plane-wave PAW DFT code. That relaxed the cell's atoms again at its volume, to 0.003 eV/Å, and found its force constants by perturbation theory, at 500 eV and Γ. They were interpolated to 4×4×4 wavevectors, with the long-ranged forces of the Born charges. A mode's diffusivity sums its couplings to the others by the heat flux, and we gave that sum's delta function a Gaussian's standard deviation of 1.2 meV, which is four spacings of the lower half of the modes. The modes have Bose–Einstein statistics, and the structure is frozen at every temperature. Anharmonicity, the long free paths of sound waves, any electrons' heat and a film's interfaces are left out.", "known_error": "It usually reads low, and it failed its check on films. For about 55 bulk oxide glasses at room temperature, it gave a median 0.8 of the measured value, and 0.65 to 1.1 for eight in ten. About a quarter of those were measured as diffusivities, which we multiplied by our own heat capacities. For 19 oxide and nitride films the median was 0.8 too, but that range was 0.5 to 1.6, and it predicted the changes between one laboratory's films no better than assuming none. In–Zn and In–Ga–Zn oxides read 0.45 to 0.75, and no oxide of Hf or Zr could be checked. Other temperatures are nearly unchecked, and the cold values can be much lower still, as Si₃N₄'s was at 100 K.", "at_300_k_w_per_m_k": 0.68, "along_x_y_and_z_at_300_k_w_per_m_k": [0.689, 0.637, 0.715], "by_temperature_w_per_m_k": {"100 K": 0.332, "150 K": 0.459, "200 K": 0.554, "250 K": 0.626, "300 K": 0.68, "400 K": 0.754, "500 K": 0.799, "600 K": 0.827}}, "dielectric_response": {"method": "Perturbation theory in r²SCAN+rVV10 by our DFT code, on a shifted 2×2×2 mesh, with the ions' part from the harmonic modes at Γ. One soft mode can dominate that part in a cell.", "known_error": "These weren't themselves checked against measurements. In 356 oxide cells both constants were a median 2% above those of a method in VASP, whose static constant erred by about 25% against measured oxides. That one was 1.6 to 1.8 times too high for five of nine films with much La or Zr, and only 0.4 to 0.6 of the four highest measured constants, those of Nb₂O₅, SrTa₂O₆, LaLuO₃ and a bismuth borate.", "electronic_dielectric_constant": 3.7, "static_dielectric_constant": 13.6, "mean_born_charges_e": {"Al": 3.22, "Ge": 3.8, "O": -2.2, "Ta": 5.71}}, "run_times": ["r²SCAN+rVV10 relaxation, perturbation theory with a field and Allen–Feldman sums in our DFT code (98 atoms): 514 s on 16 vCPUs (AMD EPYC)."]}